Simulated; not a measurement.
{"series": "Responses to fields and strains: GaN with n Zn on cation sites and n Zr on cation sites, in a cell of 48 formula units, as a film at 0% strain", "what_changes": "the number n", "about": "These values are gathered from the members' own records, and the series may have further members that aren't given here. A pair of members is compared in the methods that have both. The methods disagree on it if two put it in opposite orders, each by more than any stated margin, and it's otherwise too close to tell if one is within that margin. Signs are counted likewise. A percentage is null where the mean size is within the margin. Agreement between methods doesn't show that they're right.", "quantities": [{"quantity": "the wurtzite phase's static permittivity along c", "methods_and_checks": ["DFT, for one domain at 0 K, from structures that the learned potential PET-MAD proposed. Each functional has its own relaxations. Against measurements, the static permittivity of stress-free cells in r²SCAN+rVV10 had errors of +0 to +1% (2 values) in GaN."], "members": [{"member": "n = 0 (Ga48N48)", "r²SCAN+rVV10": 10.54, "r²SCAN": 10.63, "PBEsol": 11.19, "LDA": 10.7}, {"member": "n = 4 (Ga40Zn4Zr4N48)", "r²SCAN+rVV10": 12.95, "r²SCAN": 13.07, "PBEsol": 13.79, "LDA": 13.29}, {"member": "n = 8 (Ga32Zn8Zr8N48)", "r²SCAN+rVV10": 14.94, "r²SCAN": 14.95, "PBEsol": 16.06, "LDA": 15.78}], "agreement": {"margin": 0.05, "all methods": {"on_each_member's_sign": {"agree": 3, "disagree": 0}, "on_each_pair's_order": {"agree": 3, "disagree": 0}}, "r²SCAN against r²SCAN+rVV10": {"on_each_member's_sign": {"agree": 3, "disagree": 0}, "on_each_pair's_order": {"agree": 3, "disagree": 0}, "mean_difference": 0.0733, "mean_absolute_difference_as_percent_of_the_mean_size": 0.6, "mean_absolute_difference_in_changes_between_members_as_percent_of_their_mean_size": 2.5}, "PBEsol against r²SCAN+rVV10": {"on_each_member's_sign": {"agree": 3, "disagree": 0}, "on_each_pair's_order": {"agree": 3, "disagree": 0}, "mean_difference": 0.87, "mean_absolute_difference_as_percent_of_the_mean_size": 6.8, "mean_absolute_difference_in_changes_between_members_as_percent_of_their_mean_size": 10.7}, "LDA against r²SCAN+rVV10": {"on_each_member's_sign": {"agree": 3, "disagree": 0}, "on_each_pair's_order": {"agree": 3, "disagree": 0}, "mean_difference": 0.447, "mean_absolute_difference_as_percent_of_the_mean_size": 3.5, "mean_absolute_difference_in_changes_between_members_as_percent_of_their_mean_size": 15.5}}}, {"quantity": "the wurtzite phase's e33, in C/m²", "methods_and_checks": ["DFT, for one domain at 0 K, from structures that the learned potential PET-MAD proposed. Each functional has its own relaxations. This quantity wasn't checked against measurements in GaN."], "members": [{"member": "n = 0 (Ga48N48)", "r²SCAN+rVV10": 0.79, "r²SCAN": 0.73, "PBEsol": 0.75, "LDA": 0.81}, {"member": "n = 4 (Ga40Zn4Zr4N48)", "r²SCAN+rVV10": 1.2, "r²SCAN": 1.13, "PBEsol": 1.19, "LDA": 1.27}, {"member": "n = 8 (Ga32Zn8Zr8N48)", "r²SCAN+rVV10": 1.78, "r²SCAN": 1.66, "PBEsol": 1.82, "LDA": 1.96}], "agreement": {"margin": 0.015, "all methods": {"on_each_member's_sign": {"agree": 3, "disagree": 0}, "on_each_pair's_order": {"agree": 3, "disagree": 0}}, "r²SCAN against r²SCAN+rVV10": {"on_each_member's_sign": {"agree": 3, "disagree": 0}, "on_each_pair's_order": {"agree": 3, "disagree": 0}, "mean_difference": -0.0833, "mean_absolute_difference_as_percent_of_the_mean_size": 6.6, "mean_absolute_difference_in_changes_between_members_as_percent_of_their_mean_size": 6.1}, "PBEsol against r²SCAN+rVV10": {"on_each_member's_sign": {"agree": 3, "disagree": 0}, "on_each_pair's_order": {"agree": 3, "disagree": 0}, "mean_difference": -0.00333, "mean_absolute_difference_as_percent_of_the_mean_size": 2.4, "mean_absolute_difference_in_changes_between_members_as_percent_of_their_mean_size": 8.1}, "LDA against r²SCAN+rVV10": {"on_each_member's_sign": {"agree": 3, "disagree": 0}, "on_each_pair's_order": {"agree": 3, "disagree": 0}, "mean_difference": 0.09, "mean_absolute_difference_as_percent_of_the_mean_size": 7.2, "mean_absolute_difference_in_changes_between_members_as_percent_of_their_mean_size": 16.2}}}, {"quantity": "the wurtzite phase's d33 with its plane clamped, in pm/V", "methods_and_checks": ["DFT, for one domain at 0 K, from structures that the learned potential PET-MAD proposed. Each functional has its own relaxations. This quantity wasn't checked against measurements in GaN."], "members": [{"member": "n = 0 (Ga48N48)", "r²SCAN+rVV10": 1.96, "r²SCAN": 1.82, "PBEsol": 1.96, "LDA": 1.98}, {"member": "n = 4 (Ga40Zn4Zr4N48)", "r²SCAN+rVV10": 3.59, "r²SCAN": 3.4, "PBEsol": 3.76, "LDA": 3.76}, {"member": "n = 8 (Ga32Zn8Zr8N48)", "r²SCAN+rVV10": 6.62, "r²SCAN": 6.24, "PBEsol": 7.24, "LDA": 7.27}], "agreement": {"margin": 0.05, "all methods": {"on_each_member's_sign": {"agree": 3, "disagree": 0}, "on_each_pair's_order": {"agree": 3, "disagree": 0}}, "r²SCAN against r²SCAN+rVV10": {"on_each_member's_sign": {"agree": 3, "disagree": 0}, "on_each_pair's_order": {"agree": 3, "disagree": 0}, "mean_difference": -0.237, "mean_absolute_difference_as_percent_of_the_mean_size": 5.8, "mean_absolute_difference_in_changes_between_members_as_percent_of_their_mean_size": 5.2}, "PBEsol against r²SCAN+rVV10": {"on_each_member's_sign": {"agree": 3, "disagree": 0}, "on_each_pair's_order": {"agree": 3, "disagree": 0}, "mean_difference": 0.263, "mean_absolute_difference_as_percent_of_the_mean_size": 6.5, "mean_absolute_difference_in_changes_between_members_as_percent_of_their_mean_size": 13.3}, "LDA against r²SCAN+rVV10": {"on_each_member's_sign": {"agree": 3, "disagree": 0}, "on_each_pair's_order": {"agree": 3, "disagree": 0}, "mean_difference": 0.28, "mean_absolute_difference_as_percent_of_the_mean_size": 6.9, "mean_absolute_difference_in_changes_between_members_as_percent_of_their_mean_size": 13.5}}}, {"quantity": "the wurtzite phase's thickness coupling kt², in %", "methods_and_checks": ["DFT, for one domain at 0 K, from structures that the learned potential PET-MAD proposed. Each functional has its own relaxations. This quantity wasn't checked against measurements in GaN."], "members": [{"member": "n = 0 (Ga48N48)", "r²SCAN+rVV10": 1.6, "r²SCAN": 1.4, "PBEsol": 1.5, "LDA": 1.7}, {"member": "n = 4 (Ga40Zn4Zr4N48)", "r²SCAN+rVV10": 3.6, "r²SCAN": 3.2, "PBEsol": 3.5, "LDA": 3.9}, {"member": "n = 8 (Ga32Zn8Zr8N48)", "r²SCAN+rVV10": 8.2, "r²SCAN": 7.3, "PBEsol": 8.5, "LDA": 9.2}], "agreement": {"margin": 0.15, "all methods": {"on_each_member's_sign": {"agree": 3, "disagree": 0}, "on_each_pair's_order": {"agree": 3, "disagree": 0}}, "r²SCAN against r²SCAN+rVV10": {"on_each_member's_sign": {"agree": 3, "disagree": 0}, "on_each_pair's_order": {"agree": 3, "disagree": 0}, "mean_difference": -0.5, "mean_absolute_difference_as_percent_of_the_mean_size": 11.2, "mean_absolute_difference_in_changes_between_members_as_percent_of_their_mean_size": 10.6}, "PBEsol against r²SCAN+rVV10": {"on_each_member's_sign": {"agree": 3, "disagree": 0}, "on_each_pair's_order": {"agree": 3, "disagree": 0}, "mean_difference": 0.0333, "mean_absolute_difference_as_percent_of_the_mean_size": 3.7, "mean_absolute_difference_in_changes_between_members_as_percent_of_their_mean_size": 6.1}, "LDA against r²SCAN+rVV10": {"on_each_member's_sign": {"agree": 3, "disagree": 0}, "on_each_pair's_order": {"agree": 3, "disagree": 0}, "mean_difference": 0.467, "mean_absolute_difference_as_percent_of_the_mean_size": 10.4, "mean_absolute_difference_in_changes_between_members_as_percent_of_their_mean_size": 13.6}}}, {"quantity": "the wurtzite phase's C33, in GPa", "methods_and_checks": ["DFT, for one domain at 0 K, from structures that the learned potential PET-MAD proposed. Each functional has its own relaxations. Against measurements, the stiffness of stress-free cells in r²SCAN+rVV10 had errors of −2 to +5% (5 values) in GaN."], "members": [{"member": "n = 0 (Ga48N48)", "r²SCAN+rVV10": 404.0, "r²SCAN": 399.0, "PBEsol": 382.0, "LDA": 409.0}, {"member": "n = 4 (Ga40Zn4Zr4N48)", "r²SCAN+rVV10": 335.0, "r²SCAN": 331.0, "PBEsol": 316.0, "LDA": 338.0}, {"member": "n = 8 (Ga32Zn8Zr8N48)", "r²SCAN+rVV10": 269.0, "r²SCAN": 267.0, "PBEsol": 251.0, "LDA": 269.0}], "agreement": {"margin": 1.5, "all methods": {"on_each_member's_sign": {"agree": 3, "disagree": 0}, "on_each_pair's_order": {"agree": 3, "disagree": 0}}, "r²SCAN against r²SCAN+rVV10": {"on_each_member's_sign": {"agree": 3, "disagree": 0}, "on_each_pair's_order": {"agree": 3, "disagree": 0}, "mean_difference": -3.67, "mean_absolute_difference_as_percent_of_the_mean_size": 1.1, "mean_absolute_difference_in_changes_between_members_as_percent_of_their_mean_size": 2.2}, "PBEsol against r²SCAN+rVV10": {"on_each_member's_sign": {"agree": 3, "disagree": 0}, "on_each_pair's_order": {"agree": 3, "disagree": 0}, "mean_difference": -19.7, "mean_absolute_difference_as_percent_of_the_mean_size": 5.9, "mean_absolute_difference_in_changes_between_members_as_percent_of_their_mean_size": 3.0}, "LDA against r²SCAN+rVV10": {"on_each_member's_sign": {"agree": 3, "disagree": 0}, "on_each_pair's_order": {"agree": 3, "disagree": 0}, "mean_difference": 2.67, "mean_absolute_difference_as_percent_of_the_mean_size": 0.8, "mean_absolute_difference_in_changes_between_members_as_percent_of_their_mean_size": 3.7}}}]}